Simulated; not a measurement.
{"formula": "Ba2LaFeO6", "space_group": "Fm-3m", "property": "orbital make-up of the electronic states", "method": {"name": "r²SCAN+U (U = 2.5 eV on Fe), with Löwdin's projections of the states", "program": "our DFT code", "known_error": "In our tests on eleven compounds of Cr to Ni, VASP's U, which acts on other orbitals than our DFT code's, gave the d states 1 to 9 points more of the valence edge, in one made the lowest empty state another band's, and moved the d states' centre up by up to 0.4 eV and the anion's p down by up to 0.6 in the five where those were compared, while another choice of orbitals often changes a share by 10 to 60% of itself."}, "notes": ["Our DFT code projects the states on free atoms' orbitals, made orthogonal by Löwdin's method, and our own script averages over energy, so counts and shares are approximate.", "A shell's centre is the mean energy of the middle 80% of its filled states, over all its element's atoms, and its marks are the means around their 10% and 90% points. Its count includes its share of the bonds, so a formally empty shell has one too.", "What a shell has below the lowest energy that is counted, as in the 2s bands of N, O and F, is left out, so its count can be short.", "Energies are from the valence-band top, and states are counted down to −12 eV, or −17 for Ba 5p. A shell may have gaps between its marks, so its centre is a mean and needn't be a level. Weight in a distant band can pull a mark far out, and the centre too.", "The U lowers the filled states of the shell that it acts on and raises the empty ones, so these figures depend on its size.", "The shares of the highest filled and the lowest empty state are means over any states that are degenerate with them. Those within 0.3 eV can differ, since a flatter band nearby can outweigh that state.", "The rest of the states lies in shells that aren't named, such as most elements' outer s, or in no orbital, as between the atoms. Most metals' empty p shells aren't projected on, so their neighbours' counts and shares take in part of that weight.", "The empty d shell of Ba is projected on for the shares, and not for the counts.", "The d shells of Ba and La are wide enough to take in part of the neighbours' states, so their weight in the filled states can be too high.", "The f shell of La is empty in the free atom, so its count is mixed in from other states, and its weight in the filled states depends much on the projection.", "These states are calculated without spin–orbit coupling, which would split Ba 5p.", "The remaining notes are on the crystal's structure and ground state.", "In our tests on oxides, the gap in r²SCAN with a U missed measured ones by 0.5 eV on average, and was about as often too wide as too narrow.", "r²SCAN+U can choose the wrong magnetic order, or give one to a crystal that really has none."], "caution": "The crystal's structure or ground state is in some doubt; see the notes after the results.", "structure": {"cell": {"a": 8.406}, "sites": [["Ba", "8c", 0.25, 0.25, 0.25], ["La", "4a", 0, 0, 0], ["Fe", "4b", 0.5, 0.5, 0.5], ["O", "24e", 0.2767, 0, 0]], "relaxed_in": "r²SCAN+U (U = 2.5 eV on Fe)", "starting_structure": "a calculated one from the Alexandria database"}, "values": {"filled_shells": {"Ba 5p": {"electrons_per_atom": 5.9, "centre_eV": -10.89, "lower_mark_eV": -11.1, "upper_mark_eV": -10.4}, "La 5d": {"electrons_per_atom": 1.4, "centre_eV": -2.51, "lower_mark_eV": -7.3, "upper_mark_eV": -1.0}, "La 4f": {"electrons_per_atom": 0.3, "centre_eV": -1.46, "lower_mark_eV": -3.5, "upper_mark_eV": -0.5}, "Fe 3d": {"electrons_per_atom": 5.6, "centre_eV": -5.27, "lower_mark_eV": -6.3, "upper_mark_eV": -2.4}, "O 2p": {"electrons_per_atom": 5.0, "centre_eV": -1.71, "lower_mark_eV": -3.9, "upper_mark_eV": -0.3}}, "shares_within_0.3_eV_of_the_valence_band_top_percent": {"O 2p": 95, "Ba 5d": 2, "the rest": 3}, "shares_within_0.3_eV_of_the_conduction_band_bottom_percent": {"O 2p": 56, "Fe 3d": 30, "La 5d": 4, "La 4f": 2, "the rest": 8}, "shares_of_the_highest_filled_state_percent": {"O 2p": 99, "the rest": 1}, "shares_of_the_lowest_empty_state_percent": {"O 2p": 49, "Fe 3d": 34, "La 5d": 8, "La 4f": 1, "the rest": 8}}, "ground_state": {"method": "r²SCAN+U", "program": "our DFT code", "energy_above_hull_meV_per_atom": 39, "magnetic_order": "antiferromagnetic"}, "notes_on_the_results": {"notes": ["The highest energy at which Ba 5p holds most of the states is −10.69 eV, and the next band begins 4.30 eV above that.", "The remaining notes are on the crystal's structure and ground state.", "In rougher runs, whose k-points may differ, another magnetic order has nearly the lowest one's energy, and a gap in r²SCAN+U that is about 0.5 eV narrower."]}, "run_times": {"this_property": ["Our DFT code, r²SCAN+U single point with density of states, 2 runs (20 atoms, 5×5×5 k-mesh, 11×11×11 k-mesh for the density of states, spin-polarised): 74 to 93 s each on 16 vCPUs (AMD EPYC).", "Of these, the runs added for the analysis of the shells (methods run: r²SCAN+U) used 25 vCPU-minutes.", "Of these, the runs added for the analysis of the band edges (methods run: r²SCAN+U) used 20 vCPU-minutes.", "A calculation may also rest on runs that weren't added for it."]}}